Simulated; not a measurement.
{"formula": "AgCoScCl6", "space_group": "P-31c", "property": "magnetic ground state among collinear orders", "method": {"name": "r²SCAN+U (U = 2.3 eV on Co)", "program": "dft", "known_error": "On oxides and halides with a U in our tests, it told rightly whether a magnet has a net moment or is an antiferromagnet in 158 of 184, missed measured ordered moments by 0.3 μB on average, and gave an order to 10 of 11 that really have none. Its competing phases and elements may have used any of our builds. Put on one zero, their energies agreed within 0.13 meV per atom in nine of ten, but about one magnetic run in fifty ended in another state."}, "notes": ["The moments are spins alone, and a site's is that within a sphere whose radius is about 0.4 of its atom's shortest bond.", "In our tests on five chlorides and bromides, the gap in r²SCAN with a U was up to 1.5 eV too narrow."], "caution": "Some of these results are doubtful; see the notes after them.", "values": {"magnetic_order": "antiferromagnetic", "kind_of_order_is_decided_in_this_method": false, "net_moment_μB_per_formula_unit": 0.0, "site_moments_μB": {"Co": [2.68, -2.68], "Cl": [0.03, -0.03]}, "list_of_orders": [{"order": "spins opposed in 2/3 of the Co–Co pairs at 6.34 Å and 2/3 at 7.01 Å", "energy_meV_per_magnetic_atom": -0.5}, {"order": "spins opposed in 2/3 of the Co–Co pairs at 6.34 Å and half at 7.01 Å", "energy_meV_per_magnetic_atom": -0.4}, {"order": "the ground state's order (spins opposed in none of the Co–Co pairs at 6.34 Å and all at 7.01 Å)", "energy_meV_per_magnetic_atom": -0.4}, {"order": "spins opposed in 2/3 of the Co–Co pairs at 6.34 Å and 1/3 at 7.01 Å", "energy_meV_per_magnetic_atom": -0.4}, {"order": "parallel spins", "energy_meV_per_magnetic_atom": 0}]}, "structure": {"cell": {"a": 6.341, "c": 11.955}, "sites": [["Ag", "2b", 0, 0, 0], ["Co", "2c", "1/3", "2/3", 0.25], ["Sc", "2d", "2/3", "1/3", 0.25], ["Cl", "12i", 0.0041, 0.357, 0.1336]], "relaxed_in": "r²SCAN+U (U = 2.3 eV on Co)", "starting_structure": "a calculated one from the Alexandria database"}, "ground_state": {"method": "r²SCAN+U", "program": "dft", "energy_above_hull_meV_per_atom": 12}, "notes_on_the_results": {"notes": ["By their coarse meshes of k-points, the list's energies can be several meV off.", "The lowest orders that were compared lie within 1 meV per magnetic atom of each other, so in this method the crystal would order only below about 10 K, if at all, unless other pairs of spins couple more strongly.", "The magnetic order is undecided, since the lowest states are too close to rank with confidence. One of them has a net moment of 3.0 μB per formula unit, and the values are for another. Spins are parallel out to 6.34 Å, and opposed in all of the Co–Co pairs at 7.01 Å and in all at 9.45 Å. The spins form alternating (001) layers, 6.0 Å apart. With its spins parallel, the net moment is 3.00 μB per formula unit, which counts the spin outside the spheres too.", "This is the lowest state found from seven collinear starts. The list's distances and energies, per Co, are from rougher runs with fewer k-points, on the structure relaxed from parallel spins. With the full k-points, and relaxed only where that promised a gain, this state lies 0.4 meV per Co below parallel spins. Relaxing this order promised next to no gain, so its structure is the one to which the parallel start relaxed. The order that is lowest in the list has no final run to set against this one, so the pattern of the opposed spins is in doubt. In the rougher runs, an opposed order at −0.2 meV per Co has a gap in r²SCAN+U that is 0.06 eV wider than parallel spins'. The list leaves out further states, from −0.2 up.", "The electrons with a U may settle in several states, and this is the lowest that a search found in this cell."]}}